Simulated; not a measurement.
{"formula": "KAgNpS3", "space_group": "Cmcm", "property": "band gap", "method": {"name": "HSE06, without phonons or spin–orbit coupling", "program": "dft", "known_error": "We have no test on such magnets, and in our tests on four magnetic dioxides of actinides HSE06 missed the measured gap by 0.3 eV on average."}, "notes": ["Spin–orbit coupling, which is left out, splits a partly filled f shell, and may change this gap markedly.", "Coordinates of k are in the reciprocal axes of the conventional cell.", "The remaining notes are on the crystal's structure and ground state.", "A partly filled 5f shell has several states in r²SCAN, and a calculation can end in one that is up to 0.1 eV per atom above the lowest, with another gap and another ranking of the magnetic orders.", "The ground state's moments on neptunium are the spins alone, without the orbital moments that spin–orbit coupling brings. The real moments on neptunium, and their order, may be quite different, or they may vanish.", "r²SCAN puts the filled 5f levels of neptunium too high and the empty ones too low, so the real gap may be much wider than r²SCAN's.", "r²SCAN can choose the wrong magnetic order, or give one to a crystal that really has none."], "caution": "Some of these results are doubtful; see the notes after them.", "structure": {"cell": {"a": 4.104, "b": 14.027, "c": 10.491}, "sites": [["K", "4c", 0, 0.2612, 0.25], ["Ag", "4c", 0, 0.5465, 0.25], ["Np", "4a", 0, 0, 0], ["S", "4c", 0, 0.9382, 0.25], ["S", "8f", 0, 0.3743, 0.5404]], "relaxed_in": "r²SCAN", "starting_structure": "a measured one from the Crystallography Open Database"}, "values": {"band_gap_eV": 1.99, "gap_type": "direct", "valence_top_at": "zone-boundary point k = (0.5, 0.5, 0)", "conduction_bottom_at": "zone-boundary point k = (0.5, 0.5, 0)", "least_direct_gap_eV": 1.99, "band_gap_with_spin_orbit_eV": null}, "ground_state": {"method": "r²SCAN", "program": "dft", "energy_above_hull_meV_per_atom": 0, "band_gap_eV": 0.91, "band_gap_with_spin_orbit_eV": 0.77, "magnetic_order": "ferromagnetic", "kind_of_order_is_decided_in_this_method": false}, "notes_on_the_results": {"notes": ["Both edges belong to the majority spin.", "HSE06's state is the lower of two that were found with the d or f orbitals filled differently, by 18 meV per atom.", "HSE06 with spin–orbit coupling isn't set up here for magnets. The change that the coupling makes in r²SCAN would leave a gap of 1.85 eV, but what it does to this partly filled shell there needn't hold in HSE06.", "The remaining notes are on the crystal's structure and ground state.", "The magnetic order is undecided, since the lowest states are too close to rank with confidence."]}, "run_times": {"this_property": ["HSE06 single point with band energies, 2 runs (12 atoms, 24 k-points, bands at 5 k-points, spin-polarised): 4.1 to 4.6 min each on 16 vCPUs (AMD EPYC).", "PBEsol+U single point, 2 runs (12 atoms, 10 k-points, spin-polarised): 7 to 20 s each on 4 vCPUs (AMD EPYC).", "PBEsol+U search for the lowest filling of the orbitals (12 atoms, 10 k-points, spin-polarised, light settings): 1.8 min on 4 vCPUs (AMD EPYC).", "Together these used 2.5 vCPU-hours."]}}